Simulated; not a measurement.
{"series": "Responses to fields and strains: Fluorite oxides with 4 La on cation sites and 2 anion vacancies, in a cell of 32 formula units, as a (111) film at +2% strain", "what_changes": "the host", "about": "These values are gathered from the members' own records, and the series may have further members that aren't given here. A pair of members is compared in the methods that have both. The methods disagree on it if two put it in opposite orders, each by more than any stated margin, and it's otherwise too close to tell if one is within that margin. Signs are counted likewise. A percentage is null where the mean size is within the margin. Agreement between methods doesn't show that they're right.", "quantities": [{"quantity": "the tetragonal phase's static permittivity normal to the film, with its fourfold axis at about 55° to the film's normal", "methods_and_checks": ["DFT, for one domain at 0 K, from structures that the learned potential PET-MAD proposed. Each functional has its own relaxations. Against measurements, the static permittivity of stress-free cells in r²SCAN+rVV10 had errors of −31 to +145% (8 values) in HfO2 and its alloys and −11 to +27% (6 values) in ZrO2 and its alloys."], "members": [{"member": "Hf0.5Zr0.5O2", "note": "In every method the tetragonal cell has distorted with the cell's own period, and only 33 to 43% of the Hf and Zr that could have eight bonds keep them. That can halve its permittivity.", "r²SCAN+rVV10": 29.4, "r²SCAN": 41.3, "PBEsol": 29.5, "LDA": 27.8}, {"member": "HfO2", "note": "In every method the tetragonal cell has distorted with the cell's own period, and only 5 to 24% of the Hf and Zr that could have eight bonds keep them. That can halve its permittivity.", "r²SCAN+rVV10": 24.3, "r²SCAN": 23.5, "PBEsol": 26.7, "LDA": 24.8}, {"member": "ZrO2", "note": "In every method the tetragonal cell has distorted with the cell's own period, and only 19 to 43% of the Hf and Zr that could have eight bonds keep them. That can halve its permittivity.", "r²SCAN+rVV10": 27.6, "r²SCAN": 26.0, "PBEsol": 26.2, "LDA": 27.8}], "agreement": {"margin": 0.3, "all methods": {"on_each_member's_sign": {"agree": 3, "disagree": 0}, "on_each_pair's_order": {"agree": 1, "disagree": 1, "too_close_to_tell": 1}}, "r²SCAN against r²SCAN+rVV10": {"on_each_member's_sign": {"agree": 3, "disagree": 0}, "on_each_pair's_order": {"agree": 3, "disagree": 0}, "mean_difference": 3.17, "mean_absolute_difference_as_percent_of_the_mean_size": 17.6, "mean_absolute_difference_in_changes_between_members_as_percent_of_their_mean_size": 264.7}, "PBEsol against r²SCAN+rVV10": {"on_each_member's_sign": {"agree": 3, "disagree": 0}, "on_each_pair's_order": {"agree": 2, "disagree": 1}, "mean_difference": 0.367, "mean_absolute_difference_as_percent_of_the_mean_size": 4.8, "mean_absolute_difference_in_changes_between_members_as_percent_of_their_mean_size": 74.5}, "LDA against r²SCAN+rVV10": {"on_each_member's_sign": {"agree": 3, "disagree": 0}, "on_each_pair's_order": {"agree": 2, "disagree": 0, "too_close_to_tell": 1}, "mean_difference": -0.3, "mean_absolute_difference_as_percent_of_the_mean_size": 2.8, "mean_absolute_difference_in_changes_between_members_as_percent_of_their_mean_size": 41.2}}}, {"quantity": "the monoclinic phase's static permittivity normal to the film, with its long axis (when stress-free) at about 55° to the film's normal, its twofold axis at about 55° to the film's normal and the normal within its obtuse angle", "methods_and_checks": ["DFT, for one domain at 0 K, from structures that the learned potential PET-MAD proposed. Each functional has its own relaxations. Against measurements, the static permittivity of stress-free cells in r²SCAN+rVV10 had errors of −31 to +145% (8 values) in HfO2 and its alloys and −11 to +27% (6 values) in ZrO2 and its alloys."], "members": [{"member": "Hf0.5Zr0.5O2", "r²SCAN+rVV10": 21.3, "r²SCAN": 21.7, "PBEsol": 22.0, "LDA": 20.8}, {"member": "HfO2", "r²SCAN+rVV10": 20.1, "r²SCAN": 20.5, "PBEsol": 20.9, "LDA": 19.9}, {"member": "ZrO2", "r²SCAN+rVV10": 22.8, "r²SCAN": 23.2, "PBEsol": 23.5, "LDA": 22.0}], "agreement": {"margin": 0.2, "all methods": {"on_each_member's_sign": {"agree": 3, "disagree": 0}, "on_each_pair's_order": {"agree": 3, "disagree": 0}}, "r²SCAN against r²SCAN+rVV10": {"on_each_member's_sign": {"agree": 3, "disagree": 0}, "on_each_pair's_order": {"agree": 3, "disagree": 0}, "mean_difference": 0.4, "mean_absolute_difference_as_percent_of_the_mean_size": 1.9, "mean_absolute_difference_in_changes_between_members_as_percent_of_their_mean_size": 0.0}, "PBEsol against r²SCAN+rVV10": {"on_each_member's_sign": {"agree": 3, "disagree": 0}, "on_each_pair's_order": {"agree": 3, "disagree": 0}, "mean_difference": 0.733, "mean_absolute_difference_as_percent_of_the_mean_size": 3.4, "mean_absolute_difference_in_changes_between_members_as_percent_of_their_mean_size": 3.7}, "LDA against r²SCAN+rVV10": {"on_each_member's_sign": {"agree": 3, "disagree": 0}, "on_each_pair's_order": {"agree": 3, "disagree": 0}, "mean_difference": -0.5, "mean_absolute_difference_as_percent_of_the_mean_size": 2.3, "mean_absolute_difference_in_changes_between_members_as_percent_of_their_mean_size": 22.2}}}]}